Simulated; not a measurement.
{"formula": "ScNbNi2Sn2", "space_group": "R3m", "property": "Raman spectrum", "method": {"name": "harmonic modes at Γ, from force constants, Born charges and Raman tensors by perturbation theory in r²SCAN, with Placzek's formula for a powder's areas at 532 nm and 300 K, off resonance", "program": "The DFT code, with our own scripts for the modes, their symmetries and their areas", "known_error": "In our tests on 40 insulators, half of 110 measured Raman lines were met within 1.4%, and nine in ten within 7%; the line of largest area was the one that is measured strongest in 8 of 10 crystals (whose spectra we took from memory), and no efficiency was set against a measured one."}, "notes": ["Strongest means of largest area. Widths aren't calculated, and a narrow line may stand taller.", "Stability away from Γ wasn't calculated.", "The values leave out spin–orbit coupling.", "The remaining notes are on the crystal's structure and ground state.", "In an intermetallic compound, boride, carbide or silicide of a transition metal, the gap in r²SCAN can be too wide as well as too narrow."], "caution": "Some of these results are doubtful; see the notes after them.", "structure": {"cell": {"a": 4.255, "c": 20.932}, "sites": [["Sc", "3a", 0, 0, 0], ["Nb", "3a", 0, 0, 0.4976], ["Ni", "3a", 0, 0, 0.3787], ["Ni", "3a", 0, 0, 0.8703], ["Sn", "3a", 0, 0, 0.2492], ["Sn", "3a", 0, 0, 0.7491]], "relaxed_in": "r²SCAN", "starting_structure": "a calculated one from the Materials Project"}, "values": {"lines_allowed_by_symmetry": 10, "strongest_line_cm-1": 226, "strongest_line_percent_of_area": 47, "strongest_line_efficiency_1e-9_per_cm_per_sr": 16000, "total_efficiency_1e-9_per_cm_per_sr": 34000, "lines": [{"frequency_cm-1": 121, "symmetry": "E", "area_percent_of_strongest": "<1", "kinetic_energy_and_motion": "Sn 63%, Ni 30%"}, {"frequency_cm-1": 158, "symmetry": "A1", "area_percent_of_strongest": 7, "kinetic_energy_and_motion": "Sn 96%"}, {"frequency_cm-1": 172, "symmetry": "E", "area_percent_of_strongest": 28, "kinetic_energy_and_motion": "Nb 51%, Sn 34%"}, {"frequency_cm-1": 192, "symmetry": "A1", "area_percent_of_strongest": 4, "kinetic_energy_and_motion": "Ni 41%, Sn 39%, Nb 20%"}, {"frequency_cm-1": 221, "symmetry": "E", "area_percent_of_strongest": 3, "kinetic_energy_and_motion": "Sn 42%, Ni 32%, Sc 26%"}, {"frequency_cm-1": 226, "symmetry": "A1", "area_percent_of_strongest": 100, "kinetic_energy_and_motion": "Ni 43%, Nb 42%"}, {"frequency_cm-1": 228, "symmetry": "E", "area_percent_of_strongest": 27, "kinetic_energy_and_motion": "Ni 64%, Nb 24%"}, {"frequency_cm-1": 244, "symmetry": "A1", "area_percent_of_strongest": 21, "kinetic_energy_and_motion": "Sc 76%, Ni 16%"}, {"frequency_cm-1": 250, "symmetry": "E", "area_percent_of_strongest": 13, "kinetic_energy_and_motion": "Sc 54%, Ni 43%"}, {"frequency_cm-1": 262, "symmetry": "A1", "area_percent_of_strongest": 8, "kinetic_energy_and_motion": "Ni 73%, Nb 17%"}], "optical_modes_by_where_symmetry_allows_them": {"Raman and infrared": "5A1 + 5E"}, "mean_electronic_permittivity": 20.89}, "ground_state": {"method": "r²SCAN", "program": "dft", "energy_above_hull_meV_per_atom": 0, "magnetic_order": "none"}, "notes_on_the_results": {"notes": ["A spectrum might not resolve the strongest and the line at 227.6 cm⁻¹. As one line, they would have an efficiency of 20401 × 10⁻⁹ per cm and steradian, but only vibrations that symmetry makes equal count as one line here.", "In the vibration at 226 cm⁻¹, with the largest move of an atom taken as 0.1 Å, the first-order changes of length include −0.01 to +0.19 Å for Nb–Ni (2.49 to 2.59 Å long, and changing most at 2.49), −0.09 to +0.07 Å for Ni–Sn (2.54 to 2.71 Å long, and changing most at 2.71) and −0.13 to −0.01 Å for Sc–Ni (2.63 to 2.71 Å long, and changing most at 2.71).", "For the three strongest lines, the sites with at least 15% of the kinetic energy are: Nb (42%) and Ni1 (32%) in the A1 line at 226 cm⁻¹; Nb (51%) and Sn1 (34%) in the E line at 172 cm⁻¹; Ni2 (63%) and Nb (24%) in the E line at 228 cm⁻¹. An element's sites are numbered in the structure's order.", "With a least direct gap of only 1.10 eV in r²SCAN, the Raman strengths are rough, and in our test a gap of 1.2 eV gave ZnO the wrong strongest line. They grow fast as a gap narrows, so any error in the gap shows in them, and a laser of 2.33 eV that is near the real gap, or above it, gives other strengths, by resonance.", "Polar modes are given at their transverse frequencies, with only the Raman area that is scattered within about 15 cm⁻¹ of those. Their longitudinal and oblique waves scatter at other frequencies, up to 280 cm⁻¹, and are left out of the lines, the total and the shares."]}, "run_times": {"this_property": ["r²SCAN DFPT Γ-point phonons, permittivity and Born charges with their ground state (6 atoms, 242 k-points, further k-points of its own for the field's response): 30 s on 16 vCPUs (AMD EPYC).", "r²SCAN DFPT Raman tensors and χ⁽²⁾ with their ground state (6 atoms, 6×6×6 k-mesh, 9×9×9 k-mesh for the density and further k-points of its own for the field's response): 3.0 min on 16 vCPUs (AMD EPYC).", "Together these used 57 vCPU-minutes."]}}